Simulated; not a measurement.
{"formula": "GeSb2Se4", "space_group": "R3m", "property": "band gap under pressure", "method": {"name": "r²SCAN+rVV10, from cells of slightly less and more volume with the shape and atoms relaxed, at 0 K", "program": "dft", "known_error": "In our tests of r²SCAN on nine mostly stiff crystals without moments, the gap's dE/d ln V was on average 1.0 eV from the measured one and its dE/dP 7 meV per GPa, though a soft crystal's error per GPa can be many times that."}, "notes": ["Its molecules, chains or layers are only weakly bound to one another, so the modulus, and any slope per GPa, is rough.", "The remaining notes are on the crystal's structure and ground state.", "With spin–orbit coupling a gap in r²SCAN+rVV10 is usually too narrow, so it needn't be nearer the real one than the gap without."], "caution": "Some of these results are doubtful; see the notes after them.", "values": {"gap_slope_with_pressure_meV_per_GPa": null, "gap_slope_with_log_volume_eV": null, "least_direct_gap_slope_with_log_volume_eV": 0.05, "hydrostatic_bulk_modulus_GPa": 31.5}, "structure": {"cell": {"a": 3.984, "c": 39.616}, "sites": [["Ge", "3a", 0, 0, 0], ["Sb", "3a", 0, 0, 0.1416], ["Sb", "3a", 0, 0, 0.5708], ["Se", "3a", 0, 0, 0.2777], ["Se", "3a", 0, 0, 0.4358], ["Se", "3a", 0, 0, 0.6987], ["Se", "3a", 0, 0, 0.8572]], "relaxed_in": "r²SCAN+rVV10", "starting_structure": "a calculated one, made by putting other elements into a structure from the Materials Project or the Crystallography Open Database and relaxing it with the learned potential PET-OMat"}, "ground_state": {"method": "r²SCAN+rVV10", "program": "dft", "energy_above_hull_meV_per_atom": 45, "band_gap_eV": 0.27, "band_gap_with_spin_orbit_eV": 0.0, "magnetic_order": "none"}, "notes_on_the_results": {"notes": ["With 1% less and more volume (steps of 0.01 in ln V), and the shape and atoms relaxed, the pressure changes by +0.33 and −0.30 GPa, which is a bulk modulus of 31.5 GPa. Each 1% of volume changes a by 0.13% and c by 0.73%.", "The r²SCAN+rVV10 gap changes by +6 meV when squeezed and by −10 meV when stretched. Those make no single slope. The squeezed side alone gives a dE/d ln V of −0.57 eV and the stretched side −1.03, and neither counts as a result.", "The least direct gap changes by 0 meV when squeezed and by +1 meV when stretched, so its dE/d ln V is 0.05 eV and its dE/dP is −1.6 meV per GPa.", "A slope of under 1 eV in the volume is within the method's error, so even its sign is unsure.", "Spin–orbit coupling closes the gap in r²SCAN+rVV10, so these values, which leave it out, may be far off.", "The remaining notes are on the crystal's structure and ground state.", "Another structure of this formula, one from OQMD in space group R-3m, lies 15 meV per atom below the crystal.", "In r²SCAN+rVV10, a gap as narrow as this crystal's is often half the real one, or less."]}, "run_times": {"this_property": ["r²SCAN+rVV10 relaxation in a fixed cell, 5 runs (7 atoms, 256 k-points): from 8 s (1 step) to 17 s (5 steps) on 16 vCPUs (AMD EPYC), summing to 60 s.", "r²SCAN+rVV10 single point with band energies, 3 runs (7 atoms, 128 k-points, bands at 92 k-points): 22 to 23 s each on 4 vCPUs (AMD EPYC), summing to 67 s.", "Together these used 20 vCPU-minutes."]}}